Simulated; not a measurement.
{"formula": "Ba2CaReO6", "space_group": "P-1", "property": "electric field gradients and quadrupole couplings", "method": {"name": "r²SCAN", "program": "dft", "known_error": "In our tests on 74 crystals, none a known magnet or with a U, 83 quadrupole couplings lay typically 10% from the measured ones, but small ones can be far off, and in four salts with nearly degenerate d orbitals Fe's Mössbauer splittings were mostly 1.6 to 3 times too large."}, "notes": ["The gradients are for atoms at rest. Vzz is the tensor's principal value of largest size. A coupling is the size of eQVzz/h, for the isotope's tabulated quadrupole moment Q (Stone, IAEA, INDC(NDS)-0833, 2021). A site's number counts its element's sites in the structure's order. The gradients are calculated with harder PAW data than usual, which can change the gradients at elements other than Re by about a tenth.", "Spin–orbit coupling is left out, which can move the gradients at and beside Re. In our tests it moved some heavy elements' by next to nothing, and Bi's in Bi₂Se₃ by over half.", "The gradients are those of the magnetic state, whose order, uneven filling of the orbitals or slight distortion can give a site a gradient or an asymmetry that the structure's symmetry forbids. Where it makes a site's atoms differ, the largest is given. An NQR line leaves out the hyperfine field of that order, which would split it.", "The remaining notes are on the crystal's structure and ground state.", "The crystal's structure is within 0.1 Å of space group R-3.", "The ground state's two gaps alone don't show whether spin–orbit coupling has inverted the bands.", "The magnetic orders were compared without spin–orbit coupling, which is strong on Re, and can change which is lowest.", "r²SCAN can choose the wrong magnetic order, or give one to a crystal that really has none."], "caution": "The crystal's structure or ground state is in some doubt; see the notes after the results.", "values": {"sites": {"Ba": {"Vzz_1e21_V_per_m2": -1.33, "asymmetry": 0.29, "isotope": "137Ba", "quadrupole_coupling_size_MHz": 7.59, "highest_NQR_line_MHz": 3.85}, "Ca": {"Vzz_1e21_V_per_m2": -0.059, "asymmetry": 0.72, "isotope": "43Ca", "quadrupole_coupling_size_MHz": 0.058, "highest_NQR_line_MHz": 0.012}, "Re": {"Vzz_1e21_V_per_m2": -21.0, "asymmetry": 0.02, "Vzz_axis": "at 55° to its shortest bond (to O)", "isotope": "187Re", "quadrupole_coupling_size_MHz": 984, "highest_NQR_line_MHz": 295}, "O1": {"Vzz_1e21_V_per_m2": -1.55, "asymmetry": 0.79, "isotope": "17O", "quadrupole_coupling_size_MHz": 0.958, "highest_NQR_line_MHz": 0.262}, "O2": {"Vzz_1e21_V_per_m2": -1.52, "asymmetry": 0.77, "isotope": "17O", "quadrupole_coupling_size_MHz": 0.942, "highest_NQR_line_MHz": 0.259}, "O3": {"Vzz_1e21_V_per_m2": -1.53, "asymmetry": 0.73, "isotope": "17O", "quadrupole_coupling_size_MHz": 0.948, "highest_NQR_line_MHz": 0.262}}}, "structure": {"cell": {"a": 5.902, "b": 5.903, "c": 5.905, "alpha": 60.42, "beta": 60.38, "gamma": 60.36}, "sites": [["Ba", "2i", 0.2501, 0.2501, 0.2503], ["Ca", "1a", 0, 0, 0], ["Re", "1h", 0.5, 0.5, 0.5], ["O", "2i", 0.2517, 0.2912, 0.7331], ["O", "2i", 0.2704, 0.7508, 0.7061], ["O", "2i", 0.2903, 0.7276, 0.2528]], "relaxed_in": "r²SCAN", "starting_structure": "a measured one from the Crystallography Open Database"}, "ground_state": {"method": "r²SCAN", "program": "dft", "energy_above_hull_meV_per_atom": 0, "magnetic_order": "antiferromagnetic", "kind_of_order_is_decided_in_this_method": false}, "notes_on_the_results": {"notes": ["By Löwdin's projections, Re's d orbitals hold 4.63 electrons, and dxy + dx²−y² − (dxz + dyz)/2 − dz² is −0.31, with z along the axis of Vzz. These counts move charge from anions to cations, so they compare only between sites with like neighbours, and to about 0.03 electron. A positive imbalance makes Vzz more positive, but uneven p orbitals, which aren't counted, often outweigh it.", "The remaining notes are on the crystal's structure and ground state.", "The crystal's relaxation began in space group I4/m with 10 atoms in the primitive cell, and didn't keep that symmetry.", "Without a U, the gap in r²SCAN of a compound with moments on an open d shell can be several times too narrow."]}, "run_times": {"this_property": ["r²SCAN single point with electric field gradients (20 atoms, 288 k-points, spin-polarised, 800 eV cutoff): 4.6 min on 16 vCPUs (AMD EPYC).", "r²SCAN single point (20 atoms, 288 k-points, spin-polarised): 2.3 min on 16 vCPUs (AMD EPYC).", "Together these used 1.8 vCPU-hours."]}}